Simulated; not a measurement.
{"formula": "LiSr2IO6", "space_group": "Fm-3m", "property": "band gap", "method": {"name": "HSE06, without phonons or spin–orbit coupling, but for the values that name the coupling", "program": "dft", "known_error": "In our tests on crystals other than halides to which it gave 4 to 6 eV, HSE06 missed 14 measured band gaps by 0.4 eV on average, nearly always too narrow, and 28 edges of absorption by as much, either way."}, "notes": ["The change that spin–orbit coupling makes to the gap is from HSE06 made self-consistent with it."], "values": {"band_gap_eV": 4.49, "gap_type": "direct", "valence_top_at": "Γ", "conduction_bottom_at": "Γ", "least_direct_gap_eV": 4.49, "band_gap_with_spin_orbit_eV": 4.5, "least_direct_gap_with_spin_orbit_eV": 4.5}, "structure": {"cell": {"a": 7.902}, "sites": [["Li", "4a", 0, 0, 0], ["Sr", "8c", 0.25, 0.25, 0.25], ["I", "4b", 0.5, 0.5, 0.5], ["O", "24e", 0.2631, 0, 0]], "relaxed_in": "r²SCAN", "starting_structure": "a calculated one from the Alexandria database"}, "ground_state": {"method": "r²SCAN", "program": "dft", "energy_above_hull_meV_per_atom": 0, "band_gap_eV": 3.35, "band_gap_with_spin_orbit_eV": 3.35, "magnetic_order": "none"}, "run_times": {"this_property": ["HSE06 single point, 2 runs (10 atoms): 5 s (3×3×3 k-mesh) and 12 s (4×4×4 k-mesh) on 16 vCPUs (Intel Xeon).", "HSE06+SOC single point (10 atoms, 3×3×3 k-mesh): 26 s on 16 vCPUs (Intel Xeon).", "Together these used 11 vCPU-minutes."]}}